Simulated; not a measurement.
{"material": "amorphous SiO₂/largely crystalline HfO₂ with an oxide layer of 50% Ca and 50% Mg, at 10.9×10¹⁴ cations/cm²", "family": "thinner and thicker dipole layers between amorphous silica and largely crystalline hafnia", "design": {"dopant": "Ca", "codopant": "Mg", "share": 50, "cations": 12}, "added_cations_1e14_per_cm2": {"Ca": 5.44, "Mg": 5.44}, "method": "Learned potentials made this structure. NEP89 quenched the two films, and PET-MAD relaxed them, and then, with every mass set to 25 u, melted the middle of the stack at 5000 K, held it at 3200 K for 4.5 ps, cooled it to 1400 K in 9 ps and then to 100 K, and relaxed it. r²SCAN at 500 eV (PAW, Γ point, dipole correction) then relaxed it for up to 12 steps, towards 0.12 eV/Å. Atoms tagged 0 stayed where the potentials put them, and those tagged 2 moved as one body. The undoped stacks' and crystalline oxides' values were calculated beforehand in the DFT code, with the same PAW files. A threshold shift is the vacuum step of a blank, which is the same stack with a layer of HfO₂, less this stack's. The blank's layer has as many cations as this one. What HSE06 adds to the blank is taken from a blank with eight. No cell was tested for whether bonds still join the silica to the hafnia.", "check_against_measurements": "At this dose the method failed its check. With La, Al and Y, mean shifts from the blank were 0.37 V off, where predicting no shift gives 0.29, though the three came out in the measured order. From the stack with no layer, which wasn't the check's zero, they were 0.20 V off. The measured values were interpolated or scaled from other doses, and the other elements and quantities are unchecked at this one. No measured shift was compared for Ca. Measured with Mg alone, in other stacks: −0.2 V (Ritzenthaler et al., ICICDT 2015) and −0.5 V (Sato et al., VLSI Symposium 2008), both at unknown doses.", "limits": "There is no silicon channel, gate metal or fixed charge, and the layer was put at the interface by hand. The potentials have no explicit long-range electrostatics. PET-MAD's energies favour large dipoles more than r²SCAN's do, so it probably exaggerates differences between layers. The slab's free faces can set its gap. The melt's height is fixed by an assumed volume for each oxide, which the added thickness mostly repeats.", "note": "This is one small glass. Its step scatters from glass to glass by 0.6 to 1.2 V, depending on the layer, so only the mean of many is a prediction. A state's shares are as the DFT code divides it among the atoms, and another division would give other shares.", "zero_of_the_shifts": "The blank only adds HfO₂ to HfO₂, which should shift nothing, yet its vacuum step lies 0.41 ± 0.05 V from that of the stack with no layer, for an unknown cause. So the zero of these shifts is unsure by about that much, and those from the blank were mostly more negative than the measured ones.", "threshold_shift_of_all_cells_V": {"mean": -1.0, "standard_error": 0.08, "cells": 127, "mean_from_the_stack_with_no_layer": -0.579}, "r2SCAN": {"vacuum_step_hafnia_less_silica_eV": -2.002, "slab_gap_eV": 3.079, "highest_filled_state_shares": {"O": 0.93, "Si": 0.03, "Hf": 0.0, "Mg": 0.0, "Ca": 0.03}, "lowest_empty_state_shares": {"O": 0.39, "Si": 0.0, "Hf": 0.61, "Mg": 0.0, "Ca": 0.0}, "threshold_shift_V": 0.198, "largest_force_left_eV_per_angstrom": 0.086, "dopants": {"Ca": {"effective_coordination_number": 5.02, "oxygen_bond_angstrom": 2.328, "share_of_its_oxygens_on_Si": 0.59, "share_of_its_oxygens_on_Hf": 0.48}, "Mg": {"effective_coordination_number": 4.35, "oxygen_bond_angstrom": 2.006, "share_of_its_oxygens_on_Si": 0.43, "share_of_its_oxygens_on_Hf": 0.65}}, "Si_O_Si_bridges": 38, "oxygens_on_one_Si": 20, "O_O_bonds": 0}, "structure_from_the_learned_potentials": {"cell_angstrom": [10.5, 10.5, 29.0], "elements": "O O Si O O O O O O Si Si O Si Si Si O O O Si O O O Si O O O Si Si O O Si O O O Si O Si O O Si O O O O O Si O Si O Si Si O O Si Si Si O O O O O Si O O O O Si Si O O O O Hf Hf O Hf O O Hf O Hf O O Hf Hf O Hf O Hf O O O O O O Hf O O O O O Hf O Hf O O Hf Hf O O Hf O O O O O O O O O Hf O O O O Hf O O Hf Hf Hf O O Hf O Hf Hf O O O O O Hf O Mg O O Ca Ca Ca Mg Mg O O O O O O Ca O Mg Mg Ca O O O Mg Ca", "tags": "100001000111110101000100000111101001000111011101100111001001000100101010111212121111222121222211111122111121212122212122121122121111222222221122111111111111111111111111", "positions_angstrom": [[6.331, 8.081, 12.217], [2.27, 1.735, 8.36], [4.449, 5.534, 6.162], [8.019, 7.15, 5.17], [8.524, 3.012, 6.394], [10.259, 4.983, 10.48], [5.318, 6.712, 5.421], [0.569, 9.319, 8.61], [6.514, 10.289, 7.66], [2.771, 0.757, 9.584], [10.47, 9.43, 13.533], [5.76, 8.601, 9.654], [4.825, 4.88, 16.452], [0.5, 1.226, 11.728], [6.81, 8.898, 8.477], [10.226, 10.11, 15.008], [5.598, 1.404, 5.797], [8.327, 9.053, 9.11], [6.651, 0.181, 6.062], [6.735, 7.722, 7.367], [9.37, 0.597, 7.813], [3.475, 4.123, 12.939], [8.494, 4.187, 7.507], [1.124, 5.967, 8.285], [9.398, 8.479, 6.86], [2.342, 7.92, 7.138], [1.857, 1.486, 6.772], [9.49, 3.579, 10.158], [4.055, 1.379, 10.334], [1.021, 5.338, 13.184], [6.469, 3.973, 11.343], [7.057, 4.287, 8.207], [3.093, 6.714, 12.801], [2.818, 5.676, 6.068], [5.484, 4.293, 8.552], [2.65, 0.327, 15.27], [4.62, 2.615, 6.294], [8.17, 0.663, 5.625], [8.886, 5.684, 7.09], [5.421, 8.953, 11.217], [9.342, 8.226, 13.483], [3.872, 9.066, 11.623], [1.88, 10.378, 6.54], [9.995, 10.461, 12.308], [1.112, 1.886, 12.996], [1.052, 5.916, 9.953], [4.791, 5.529, 7.757], [2.478, 5.231, 12.406], [4.167, 1.077, 13.046], [1.972, 9.331, 7.773], [1.638, 6.504, 6.818], [8.018, 3.857, 10.793], [10.067, 2.23, 10.809], [0.703, 2.829, 17.174], [9.27, 1.555, 6.49], [6.573, 7.714, 5.748], [0.767, 7.308, 10.686], [0.367, 1.914, 6.213], [4.869, 4.063, 5.562], [6.036, 2.494, 11.828], [4.868, 2.918, 7.896], [9.285, 6.987, 6.208], [3.149, 9.836, 8.765], [6.53, 4.928, 12.633], [9.59, 3.572, 8.535], [6.321, 9.27, 5.275], [4.96, 1.279, 11.692], [9.541, 9.507, 8.116], [1.58, 0.53, 10.682], [3.066, 2.214, 5.975], [2.309, 5.208, 10.718], [0.346, 6.641, 5.817], [3.601, 2.119, 18.094], [8.677, 4.52, 16.453], [2.282, 2.895, 16.776], [3.235, 0.827, 22.293], [6.702, 0.246, 20.136], [8.485, 9.919, 21.814], [4.884, 10.004, 19.577], [6.734, 7.514, 23.828], [8.553, 10.208, 19.498], [7.157, 8.032, 16.171], [7.146, 0.117, 15.073], [6.734, 2.214, 17.56], [10.234, 6.075, 22.304], [3.231, 4.701, 23.778], [8.488, 3.41, 23.401], [3.677, 5.621, 15.651], [4.986, 8.662, 23.399], [0.064, 1.382, 16.813], [1.486, 7.191, 22.012], [4.983, 1.946, 22.008], [4.985, 7.193, 22.01], [3.233, 9.951, 23.761], [10.368, 7.434, 16.29], [10.214, 7.263, 18.229], [7.982, 3.532, 18.279], [5.522, 2.826, 19.117], [5.12, 0.628, 17.75], [10.248, 5.866, 20.125], [10.233, 7.513, 23.827], [3.235, 6.074, 22.305], [3.31, 5.956, 20.167], [1.502, 4.802, 19.691], [2.236, 0.574, 18.008], [7.985, 0.612, 17.766], [6.734, 6.077, 22.302], [3.326, 7.371, 18.219], [10.239, 2.26, 23.821], [3.082, 8.762, 19.659], [8.485, 8.665, 23.399], [6.659, 5.679, 20.113], [8.49, 4.669, 21.822], [1.489, 1.945, 22.002], [1.48, 9.916, 21.814], [4.847, 3.227, 16.69], [6.737, 9.957, 23.771], [1.565, 6.253, 18.257], [4.99, 9.918, 21.815], [10.24, 4.703, 23.779], [1.572, 10.212, 19.693], [3.235, 2.257, 23.828], [8.532, 8.333, 19.04], [3.404, 0.812, 20.132], [4.98, 4.667, 21.822], [4.984, 3.41, 23.403], [4.772, 8.818, 14.698], [6.735, 4.704, 23.773], [4.936, 4.605, 19.785], [5.89, 9.497, 16.089], [1.357, 10.081, 16.402], [10.257, 0.59, 20.178], [8.483, 7.194, 22.01], [10.237, 0.826, 22.295], [6.735, 2.263, 23.824], [1.485, 8.66, 23.399], [6.735, 0.828, 22.296], [3.237, 7.511, 23.83], [10.234, 9.955, 23.77], [8.486, 1.945, 22.008], [0.46, 9.169, 18.44], [5.168, 8.524, 18.186], [1.488, 3.409, 23.4], [1.485, 4.665, 21.819], [3.417, 9.878, 13.678], [6.299, 5.174, 15.856], [7.708, 2.801, 15.755], [5.134, 6.694, 13.654], [1.769, 6.643, 14.995], [7.584, 9.827, 12.95], [8.848, 0.858, 15.875], [7.022, 4.166, 14.307], [8.732, 5.908, 17.898], [4.772, 5.664, 17.965], [0.008, 3.959, 16.239], [8.593, 5.479, 14.68], [5.448, 4.431, 10.155], [0.521, 3.357, 18.721], [6.828, 7.016, 18.156], [6.013, 0.012, 11.438], [8.489, 4.828, 19.736], [2.217, 8.089, 11.699], [9.584, 6.07, 12.48], [2.53, 8.354, 16.744], [3.119, 3.531, 19.429], [1.498, 8.93, 13.394], [8.741, 7.439, 15.226], [2.764, 2.497, 14.256]]}, "structure_after_r2SCAN": {"cell_angstrom": [10.5, 10.5, 29.0], "elements": "O O Si O O O O O O Si Si O Si Si Si O O O Si O O O Si O O O Si Si O O Si O O O Si O Si O O Si O O O O O Si O Si O Si Si O O Si Si Si O O O O O Si O O O O Si Si O O O O Hf Hf O Hf O O Hf O Hf O O Hf Hf O Hf O Hf O O O O O O Hf O O O O O Hf O Hf O O Hf Hf O O Hf O O O O O O O O O Hf O O O O Hf O O Hf Hf Hf O O Hf O Hf Hf O O O O O Hf O Mg O O Ca Ca Ca Mg Mg O O O O O O Ca O Mg Mg Ca O O O Mg Ca", "tags": "100001000111110101000100000111101001000111011101100111001001000100101010111212121111222121222211111122111121212122212122121122121111222222221122111111111111111111111111", "positions_angstrom": [[6.595, 8.123, 12.086], [2.27, 1.735, 8.36], [4.449, 5.534, 6.162], [8.019, 7.15, 5.17], [8.524, 3.012, 6.394], [10.549, 4.842, 10.478], [5.318, 6.712, 5.421], [0.569, 9.319, 8.61], [6.514, 10.289, 7.66], [2.881, 0.788, 9.545], [10.758, 9.372, 13.371], [5.74, 8.54, 9.599], [5.313, 4.906, 16.197], [0.61, 1.291, 11.682], [6.81, 8.898, 8.477], [10.546, 10.059, 14.84], [5.598, 1.404, 5.797], [8.327, 9.056, 9.119], [6.651, 0.181, 6.062], [6.735, 7.722, 7.367], [9.37, 0.597, 7.813], [3.776, 3.958, 12.599], [8.494, 4.187, 7.507], [1.124, 5.967, 8.285], [9.398, 8.479, 6.86], [2.342, 7.92, 7.138], [1.857, 1.486, 6.772], [9.584, 3.576, 10.144], [4.238, 1.376, 10.183], [1.442, 5.32, 13.04], [6.581, 4.027, 11.278], [7.057, 4.287, 8.207], [3.526, 6.628, 12.598], [2.818, 5.676, 6.068], [5.484, 4.293, 8.552], [2.953, 0.375, 14.994], [4.62, 2.615, 6.294], [8.17, 0.663, 5.625], [8.886, 5.684, 7.09], [5.594, 8.963, 11.158], [9.618, 8.206, 13.264], [4.069, 9.099, 11.615], [1.88, 10.378, 6.54], [10.242, 10.431, 12.196], [1.085, 2.038, 12.966], [1.242, 5.854, 9.912], [4.791, 5.529, 7.757], [2.858, 5.173, 12.2], [4.407, 1.114, 12.876], [1.972, 9.331, 7.773], [1.638, 6.504, 6.818], [8.167, 4.039, 10.788], [10.065, 2.166, 10.752], [1.184, 2.885, 16.872], [9.27, 1.555, 6.49], [6.573, 7.714, 5.748], [0.953, 7.221, 10.704], [0.367, 1.914, 6.213], [4.869, 4.063, 5.562], [6.301, 2.474, 11.604], [4.868, 2.918, 7.896], [9.285, 6.987, 6.208], [3.149, 9.836, 8.765], [6.619, 4.925, 12.601], [9.59, 3.572, 8.535], [6.321, 9.27, 5.275], [5.182, 1.302, 11.514], [9.541, 9.507, 8.116], [1.762, 0.646, 10.712], [3.066, 2.214, 5.975], [2.602, 5.22, 10.524], [0.346, 6.641, 5.817], [4.078, 2.154, 17.8], [9.182, 4.53, 16.181], [2.766, 2.938, 16.492], [3.752, 0.887, 21.966], [7.219, 0.301, 19.808], [9.002, 9.979, 21.487], [5.396, 10.05, 19.273], [7.251, 7.574, 23.5], [9.082, 10.234, 19.164], [7.561, 8.093, 15.876], [7.536, 0.212, 14.784], [7.228, 2.244, 17.279], [10.752, 6.135, 21.977], [3.748, 4.76, 23.45], [9.005, 3.47, 23.073], [4.186, 5.635, 15.353], [5.503, 8.722, 23.071], [0.512, 1.456, 16.507], [2.003, 7.251, 21.684], [5.5, 2.005, 21.68], [5.502, 7.253, 21.682], [3.75, 10.011, 23.434], [10.797, 7.46, 16.016], [10.68, 7.304, 17.948], [8.488, 3.544, 17.997], [6.006, 2.862, 18.822], [5.6, 0.654, 17.443], [10.755, 5.936, 19.814], [10.75, 7.573, 23.5], [3.752, 6.134, 21.977], [3.808, 6.015, 19.855], [2.009, 4.858, 19.367], [2.684, 0.629, 17.699], [8.472, 0.63, 17.454], [7.251, 6.137, 21.974], [3.804, 7.431, 17.932], [10.756, 2.32, 23.493], [3.548, 8.818, 19.352], [9.002, 8.724, 23.072], [7.16, 5.719, 19.794], [9.007, 4.729, 21.494], [2.006, 2.005, 21.675], [1.997, 9.976, 21.486], [5.339, 3.259, 16.412], [7.254, 10.016, 23.443], [2.05, 6.296, 17.936], [5.507, 9.977, 21.488], [10.757, 4.763, 23.451], [2.06, 10.272, 19.375], [3.752, 2.317, 23.5], [8.982, 8.352, 18.739], [3.914, 0.865, 19.806], [5.497, 4.727, 21.494], [5.501, 3.47, 23.075], [5.136, 8.904, 14.531], [7.252, 4.763, 23.445], [5.434, 4.644, 19.473], [6.325, 9.587, 15.84], [1.721, 10.099, 16.141], [10.76, 0.668, 19.87], [9.0, 7.254, 21.683], [10.754, 0.885, 21.967], [7.252, 2.323, 23.496], [2.002, 8.72, 23.071], [7.252, 0.888, 21.968], [3.754, 7.571, 23.503], [10.751, 10.014, 23.442], [9.003, 2.004, 21.68], [0.853, 9.245, 18.178], [5.653, 8.56, 17.913], [2.005, 3.469, 23.073], [2.002, 4.725, 21.492], [3.743, 9.889, 13.497], [6.813, 5.225, 15.694], [8.192, 2.829, 15.481], [5.518, 6.766, 13.569], [2.183, 6.594, 14.808], [7.911, 9.866, 12.676], [9.278, 0.938, 15.547], [7.44, 4.187, 14.122], [9.222, 5.933, 17.609], [5.221, 5.707, 17.685], [0.528, 4.034, 15.927], [9.025, 5.485, 14.425], [5.508, 4.491, 10.148], [0.998, 3.427, 18.412], [7.299, 7.029, 17.825], [6.21, 0.013, 11.265], [8.994, 4.87, 19.423], [2.505, 7.987, 11.606], [9.99, 6.074, 12.347], [2.948, 8.397, 16.492], [3.61, 3.583, 19.125], [1.778, 8.844, 13.269], [9.128, 7.443, 15.001], [2.96, 2.51, 14.003]]}, "run_times": ["melt and quench of 2 cells with the learned potential PET-MAD, 64 runs (168 atoms): 3,122 to 6,261 s each on 4 vCPUs (AMD EPYC, Intel Xeon).", "r²SCAN relaxation, 127 runs (168 atoms): 114 to 1,164 s each on 16 vCPUs (AMD EPYC, Intel Xeon).", "HSE06 single point, 4 runs (168 atoms): 612 to 856 s each on 16 vCPUs (AMD EPYC, Intel Xeon)."]}